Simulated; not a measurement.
{"formula": "Ti2FeRh", "space_group": "P4/mmm", "property": "electric field gradients and quadrupole couplings", "method": {"name": "r²SCAN", "program": "dft", "known_error": "In our tests on 74 crystals, none a known magnet or with a U, 83 quadrupole couplings lay typically 10% from the measured ones, but small ones can be far off, and in four salts with nearly degenerate d orbitals Fe's Mössbauer splittings were mostly 1.6 to 3 times too large."}, "notes": ["The gradients are for atoms at rest. Vzz is the tensor's principal value of largest size. A coupling is the size of eQVzz/h, for the isotope's tabulated quadrupole moment Q (Stone, IAEA, INDC(NDS)-0833, 2021).", "The gradients are those of the magnetic state, whose order, uneven filling of the orbitals or slight distortion can give a site a gradient or an asymmetry that the structure's symmetry forbids. Where it makes a site's atoms differ, the largest is given. An NQR line leaves out the hyperfine field of that order, which would split it.", "The remaining notes are on the crystal's structure and ground state.", "r²SCAN puts the magnetic metals Cr, Fe and Co too low in energy beside many of their compounds, so one that has been made can seem unstable, most of all where that element is among its competing phases.", "r²SCAN can give a metal moments that are too large, or that the real one lacks, and can choose the wrong order."], "caution": "Some of these results are doubtful; see the notes after them.", "structure": {"cell": {"a": 4.31, "c": 3.046}, "sites": [["Ti", "2e", 0, 0.5, 0.5], ["Fe", "1a", 0, 0, 0], ["Rh", "1c", 0.5, 0.5, 0]], "relaxed_in": "r²SCAN", "starting_structure": "a calculated one from the Alexandria database"}, "values": {"sites": {"Ti": {"Vzz_1e21_V_per_m2": -0.54, "asymmetry": 0.05, "Vzz_axis": "at right angles to c", "isotope": "49Ti", "quadrupole_coupling_size_MHz": 3.22, "highest_NQR_line_MHz": 0.69}, "Fe": {"Vzz_1e21_V_per_m2": -1.82, "asymmetry": 0.0}, "Rh": {"Vzz_1e21_V_per_m2": 4.8, "asymmetry": 0.0}}}, "ground_state": {"method": "r²SCAN", "program": "dft", "energy_above_hull_meV_per_atom": 37, "magnetic_order": "ferromagnetic"}, "notes_on_the_results": {"notes": ["Among the atoms of Ti, Vzz lies along 2 different directions.", "At Fe and Rh, a coarser mesh of k-points may change the gradient by up to a quarter, or by 0.04 × 10²¹ V/m² where it is small.", "The remaining notes are on the crystal's structure and ground state.", "The crystal lies 37 meV per atom above another structure of this formula, one from Alexandria in space group P4/mmm too but with its atoms arranged differently."]}, "run_times": {"this_property": ["r²SCAN single point with electric field gradients, 2 runs (4 atoms, spin-polarised): 50 s (7,056 k-points) and 68 s (17,576 k-points) on 16 vCPUs."]}}